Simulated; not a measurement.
{"formula": "Sc4RhAg3", "space_group": "P4/mmm", "property": "orbital make-up of the electronic states", "method": {"name": "r²SCAN, with Löwdin's projections of the states", "program": "our DFT code", "known_error": "In our tests on 61 crystals, our DFT code and VASP agreed within 0.05 eV on a centre and 1 point on a share nine times in ten, but another choice of orbitals often changes a share by 10 to 60% of itself, and typically moves a centre by 0.1 eV, or by 0.3 for an early metal's d and 0.7 for a metal's p."}, "notes": ["Our DFT code projects the states on free atoms' orbitals, made orthogonal by Löwdin's method, and our own script averages over energy, so counts and shares are approximate.", "A shell's centre is the mean energy of the middle 80% of its filled states, over all its element's atoms, and its marks are the means around their 10% and 90% points. Its count includes its share of the bonds, so a formally empty shell has one too.", "Energies are from the Fermi level, and states are counted down to −12 eV, or −17 for Sc 3d. A shell may have gaps between its marks, so its centre is a mean and needn't be a level. Weight in a distant band can pull a mark far out, and the centre too.", "Densities of states are of both spins, and are converged to about 5%, except beside narrow peaks and in dips. Those at the Fermi level are averaged over about 0.1 eV, so beside a steep edge they take in its tail.", "The rest of the states lies in shells that aren't named, such as most elements' outer s, or in no orbital, as between the atoms. Most metals' empty p shells aren't projected on, so their neighbours' counts and shares take in part of that weight.", "The d shell of Sc is wide enough to take in part of the neighbours' states, so its weight in the filled states and at the Fermi level can be too high."], "structure": {"cell": {"a": 3.322, "c": 13.803}, "sites": [["Sc", "2g", 0, 0, 0.1124], ["Sc", "2g", 0, 0, 0.3711], ["Rh", "1c", 0.5, 0.5, 0], ["Ag", "1d", 0.5, 0.5, 0.5], ["Ag", "2h", 0.5, 0.5, 0.2431]], "relaxed_in": "r²SCAN", "starting_structure": "a calculated one from the Alexandria database"}, "values": {"filled_shells": {"Sc 3d": {"electrons_per_atom": 1.8, "centre_eV": -1.99, "lower_mark_eV": -5.2, "upper_mark_eV": -0.2}, "Rh 4d": {"electrons_per_atom": 8.5, "centre_eV": -2.87, "lower_mark_eV": -3.9, "upper_mark_eV": -1.8}, "Ag 4d": {"electrons_per_atom": 9.7, "centre_eV": -5.39, "lower_mark_eV": -5.9, "upper_mark_eV": -4.7}}, "states_at_the_fermi_level_per_eV_per_atom": 0.72, "mean_states_per_eV_per_atom_in_ranges_from_the_fermi_level": {"−1.5 to 0 eV": 0.51, "−0.3 to 0 eV": 0.72, "0 to 0.3 eV": 0.75, "0 to 1.5 eV": 1.07}, "shares_at_the_fermi_level_percent": {"Sc 3d": 58, "Rh 4d": 10, "Ag 4d": 4, "the rest": 28}, "states_at_the_fermi_level_per_eV_per_atom_of_its_element": {"Sc 3d": 0.84, "Rh 4d": 0.56, "Ag 4d": 0.074}}, "ground_state": {"method": "r²SCAN", "program": "our DFT code", "energy_above_hull_meV_per_atom": 13, "magnetic_order": "none"}, "notes_on_the_results": {"notes": ["Within 1.5 eV of the Fermi level the density of states, per eV and atom and averaged over about 0.1 eV, is highest (1.55) at the upper end of that range. Within 1.5 eV of the Fermi level it is lowest (0.29) at −1.35 eV."]}, "run_times": {"this_property": ["Our DFT code, r²SCAN single point with density of states (8 atoms, 363 k-points, 2,000-point k-mesh for the density of states): 13 s on 16 vCPUs (AMD EPYC)."]}}